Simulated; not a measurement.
{"formula": "HfV2", "space_group": "I4_122", "property": "relaxed structure and ground state", "method": {"name": "r²SCAN", "program": "VASP 6.6.1", "in_general": "The crystal is relaxed with density functional theory in VASP, a plane-wave PAW code, using r²SCAN, a meta-GGA functional, with spin. DFT starts from a learned potential's guess (PET-MAD or PET-OMat) where that lies near the starting structure, and from the starting structure too where the guess goes far. A few collinear magnetic orders are tried wherever a moment survives, and the relaxation keeps the starting symmetry unless such an order lowers it. All this is at 0 K, for perfectly ordered crystals, without zero-point energy, spin–orbit coupling, a Hubbard U or long-range dispersion forces. VASP gives the energies, forces and stresses, and our own optimiser moves the atoms and the cell, with the stress corrected for the finite cutoff.", "caveats": ["In our tests r²SCAN made most magnetic metals' net moments too large, a few by over half. A weak moment can be several times too large, and even a large one may not be real.", "In tests, the formation energies of hafnium's oxides and nitrides differed by up to 0.07 eV per atom between programs that used the same functional."]}, "notes": ["In our tests r²SCAN made most magnetic metals' net moments too large, a few by over half. A weak moment can be several times too large, and even a large one may not be real."], "structure": {"cell": {"a": 5.401, "c": 6.886}, "sites": [["Hf", "4a", 0, 0, 0], ["V", "8f", 0.5085, 0.25, 0.125]], "relaxed_in": "r²SCAN", "starting_structure": "a measured one from the Crystallography Open Database", "before_relaxation": {"space_group": "Fd-3m", "origin_choice": 2, "cell": {"a": 7.387}, "sites": [["Hf", "8a", 0.125, 0.125, 0.125], ["V", "16d", 0.5, 0.5, 0.5]]}}, "values": {"volume_Å3_per_atom": 16.74, "density_g_per_cm3": 9.27, "formation_energy_eV_per_atom": 0.025, "cohesive_energy_eV_per_atom": 5.22, "band_gap_eV": 0.0, "magnetic_order": "antiferromagnetic", "net_spin_moment_μB_per_formula_unit": 0.0, "largest_atomic_spin_moment_μB": 1.07}, "measured": ["Measured at an unlisted temperature, in space group Fd-3m: a = 7.387 Å (Rapp and Benediktsson, Physics Letters A 74, 449, 1979; COD 1538991). The relaxed volume is 0.3% smaller. The relaxed crystal is less symmetric than the measured one: its cell's shape differs by strains of up to 6.9%, and its atoms are displaced by up to 0.04 Å."], "notes_on_the_results": {"notes": ["Relaxed HfV₂: space group I4_122, which is within 0.1 Å of space group I4_1/amd, 6 atoms in the primitive cell, 16.74 Å³ per atom, 9.27 g/cm³", "The crystal began in space group Fd-3m with 6 atoms in the primitive cell, and lost some of that symmetry.", "Neighbours: Hf has 12 V (4 at 2.91, 4 at 3.10 and 4 at 3.18 Å) and 4 Hf at 3.20 Å. V has 6 V (2 at 2.52, 2 at 2.62 and 2 at 2.70 Å) and 6 Hf (2 at 2.91, 2 at 3.10 and 2 at 3.18 Å) [icosahedron].", "Formation energy: 0.025 eV per atom, from hcp Hf (space group P6_3/mmc) and bcc V (space group Im-3m).", "Cohesive energy: 5.22 eV per atom, from free atoms. The elements' own are Hf 6.43, V 4.65. These all leave out spin–orbit coupling, which usually lowers a free atom's energy more than a bound one's, and so would probably lower the crystal's cohesive energy.", "Magnetism: antiferromagnetic, with no net moment. Spins are parallel out to 2.52 Å, and opposed in all of the V–V pairs at 2.62 Å and in all at 2.70 Å. The moments within atomic spheres, whose radii are about 0.4 of each atom's shortest bond and so grow with it, are V ±1.07 μB.", "This is the lowest state found from eight collinear starts. On the structure relaxed from parallel spins, rougher runs with fewer k-points give the states these energies in meV per V, by the share of V–V pairs that are opposed: half at 2.61 Å and half at 4.52 Å, −1.7; parallel (0.8 μB on V), 0; 2/3 at 2.61 Å and 2/3 at 4.52 Å, +1.2; 1/4 at 2.61 Å and half at 4.52 Å, +3.1; this order (2/3 at 2.61 Å and 1/3 at 4.52 Å), +24. With each relaxed and with the full k-points, this state lies 19.0 meV per V below parallel spins. The order that is lowest in the list ends 13.4 meV per V above this one. The list leaves out further states, from +14.4 up.", "This order ends lower than in the list, after a relaxation that strains the crystal by up to 6.9% and shifts atoms by up to 0.04 Å.", "Band gap (r²SCAN): none, so it is a metal. The density of states at the Fermi level, averaged over about 0.1 eV, is 1.21 per eV per atom."]}, "run_times": {"this_calculation": ["VASP, r²SCAN single point, 13 runs: from 51 s (6 atoms, 6×6×6 k-mesh, light settings) to 23 min (6 atoms, 8×8×8 k-mesh, spin-polarised) on 4 vCPUs, summing to 92 min.", "VASP, r²SCAN single point, 4 runs (spin-polarised): from 3.4 min (6 atoms, 448 k-points) to 10 min (12 atoms, 108 k-points, light settings) on 16 vCPUs, summing to 30 min.", "The learned potential PET-OMat, finite-difference Hessian to precondition DFT's relaxation, 5 runs: from 8 s (6 atoms) to 9 s (12 atoms) on 4 vCPUs, summing to 44 s.", "VASP, r²SCAN relaxation (6 atoms, 6×6×6 k-mesh, spin-polarised, 4 steps): 9.2 min on 4 vCPUs (Intel Xeon).", "VASP, r²SCAN relaxation, 4 runs (spin-polarised): from 8.7 min (6 atoms, 6×6×6 k-mesh, 5 steps) to 51 min (12 atoms, 108 k-points, 7 steps) on 16 vCPUs (AMD EPYC), summing to 1.7 h.", "VASP, r²SCAN single point with band energies (12 atoms, 216 k-points, bands at 76 k-points, spin-polarised): 15 min on 16 vCPUs (Intel Xeon).", "Together these used 46 vCPU-hours."]}}